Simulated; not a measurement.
{"formula": "Rb3La3NpS8", "space_group": "R-3m", "property": "orbital make-up of the electronic states", "method": {"name": "r²SCAN+rVV10, with Löwdin's projections of the states", "program": "our DFT code", "known_error": "In our tests on 61 crystals, our DFT code and VASP agreed within 0.05 eV on a centre and 1 point on a share nine times in ten, but another choice of orbitals often changes a share by 10 to 60% of itself, and typically moves a centre by 0.1 eV, or by 0.3 for an early metal's d and 0.7 for a metal's p."}, "notes": ["Our DFT code projects the states on free atoms' orbitals, made orthogonal by Löwdin's method, and our own script averages over energy, so counts and shares are approximate.", "A shell's centre is the mean energy of the middle 80% of its filled states, over all its element's atoms, and its marks are the means around their 10% and 90% points. Its count includes its share of the bonds, so a formally empty shell has one too.", "Energies are from the valence-band top, and states are counted down to −12 eV, or −17 for Rb 4p, La 5d, Np 6d and S 3p. A shell may have gaps between its marks, so its centre is a mean and needn't be a level. Weight in a distant band can pull a mark far out, and the centre too.", "In reality the 5f states of Np are much changed by spin–orbit coupling and by correlation, which are left out, so their figures are only a rough guide.", "The shares of the highest filled and the lowest empty state are means over any states that are degenerate with them. Those within 0.3 eV can differ, since a flatter band nearby can outweigh that state.", "The rest of the states lies in shells that aren't named, such as most elements' outer s, or in no orbital, as between the atoms. Most metals' empty p shells aren't projected on, so their neighbours' counts and shares take in part of that weight.", "The d shells of La and Np are wide enough to take in part of the neighbours' states, so their weight in the filled states can be too high.", "The f shell of La is empty in the free atom, so its count is mixed in from other states, and its weight in the filled states depends much on the projection.", "These states are calculated without spin–orbit coupling, which would split Rb 4p.", "The remaining notes are on the crystal's structure and ground state.", "A partly filled 5f shell has several states in r²SCAN, and a calculation can end in one that is up to 0.1 eV per atom above the lowest, with another gap and another ranking of the magnetic orders.", "The ground state's moments on neptunium are the spins alone, without the orbital moments that spin–orbit coupling brings. The real moments on neptunium, and their order, may be quite different, or they may vanish.", "r²SCAN puts the filled 5f levels of neptunium too high and the empty ones too low, so the real gap may be much wider than r²SCAN's.", "r²SCAN+rVV10 can choose the wrong magnetic order, or give one to a crystal that really has none."], "values": {"filled_shells": {"Rb 4p": {"electrons_per_atom": 6.0, "centre_eV": -10.51, "lower_mark_eV": -11.0, "upper_mark_eV": -10.3}, "La 5d": {"electrons_per_atom": 1.7, "centre_eV": null, "lower_mark_eV": null, "upper_mark_eV": -1.5}, "La 4f": {"electrons_per_atom": 0.2, "centre_eV": -1.43, "lower_mark_eV": -4.5, "upper_mark_eV": -0.9}, "Np 6d": {"electrons_per_atom": 2.3, "centre_eV": null, "lower_mark_eV": null, "upper_mark_eV": -1.8}, "Np 5f": {"electrons_per_atom": 3.9, "centre_eV": -0.8, "lower_mark_eV": -1.8, "upper_mark_eV": -0.1}, "S 3p": {"electrons_per_atom": 4.8, "centre_eV": -1.87, "lower_mark_eV": -2.8, "upper_mark_eV": -1.1}}, "shares_within_0.3_eV_of_the_valence_band_top_percent": {"Np 5f": 66, "S 3p": 30, "La 4f": 1, "La 5d": 1, "the rest": 2}, "shares_within_0.3_eV_of_the_conduction_band_bottom_percent": {"Np 5f": 82, "S 3p": 9, "La 5d": 5, "La 4f": 1, "the rest": 2}, "shares_of_the_highest_filled_state_percent": {"Np 5f": 58, "S 3p": 39, "La 4f": 1, "the rest": 2}, "shares_of_the_lowest_empty_state_percent": {"Np 5f": 80, "La 5d": 9, "S 3p": 7, "La 4f": 1, "the rest": 3}}, "structure": {"cell": {"a": 8.448, "c": 23.091}, "sites": [["Rb", "9d", 0.5, 0, 0.5], ["La", "9e", 0.5, 0, 0], ["Np", "3a", 0, 0, 0], ["S", "6c", 0, 0, 0.2667], ["S", "18h", 0.1569, 0.8431, 0.0636]], "relaxed_in": "r²SCAN+rVV10", "starting_structure": "a calculated one from the Alexandria database"}, "ground_state": {"method": "r²SCAN+rVV10", "program": "our DFT code", "energy_above_hull_meV_per_atom": 42, "magnetic_order": "antiferromagnetic"}, "notes_on_the_results": {"notes": ["Part of La 5d lies far down, among the s bands, which pull its lower mark down to −11.5 eV, and can pull its centre too, which comes out at −3.24 eV, so neither is given as a value.", "Part of Np 6d lies far down, among the s bands, which pull its lower mark down to −11.7 eV, and can pull its centre too, which comes out at −4.00 eV, so neither is given as a value.", "The highest energy at which Rb 4p holds most of the states is −10.12 eV, and the next band begins 6.80 eV above that.", "The remaining notes are on the crystal's structure and ground state.", "The spins lie 8.4 Å or more apart and hardly couple, so they would be paramagnetic at all but the lowest temperatures."]}, "run_times": {"this_property": ["Our DFT code, r²SCAN+rVV10 single point with density of states (30 atoms, 3×3×3 k-mesh, 210-point k-mesh for the density of states, spin-polarised): 5.0 min on 16 vCPUs (Intel Xeon)."]}}